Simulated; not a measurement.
{"formula": "TaB2", "space_group": "I4_1/amd", "property": "relaxed structure and formation energy", "method": {"name": "r²SCAN", "program": "dft", "known_error": "On alloys and other crystals with few anions or none in our tests, it missed measured formation enthalpies by 0.05 eV per atom and volumes by 1.5% on average. Its competing phases and elements may have used one too. Put on one zero, their energies agreed within 0.13 meV per atom in nine of ten, but about one magnetic run in fifty ended in another state."}, "notes": ["A learned potential took the relaxation's first steps, and DFT finished it. No distortion of lower symmetry was looked for, except any that an order of spins or orbitals brings, so the crystal may be unstable against one.", "The values with spin–orbit coupling rest on a further run, with no atom moved. All the others leave it out.", "The hull is built from a list of measured and predicted phases of these elements, in the same method. Most of those were relaxed by a learned potential and then loosely by DFT, which in a few left the potential's cell as it was.", "In our tests the cohesive energies of 22 transition metals missed by 0.4 eV per atom on average, and a compound carries its elements' errors in proportion.", "The states at the Fermi level are averaged over about 0.1 eV.", "The formation energy is relative to bcc Ta and α-rhombohedral B."], "values": {"formation_energy_eV_per_atom": -0.669, "energy_above_hull_meV_per_atom": 75, "cohesive_energy_eV_per_atom": 7.45, "band_gap_eV": 0.0, "states_at_fermi_level_per_eV_per_atom": 0.3, "unenhanced_sommerfeld_coefficient_mJ_per_K2_per_mol_of_atoms": 0.72, "density_g_per_cm3": 12.32, "volume_Å3_per_atom": 9.1, "magnetic_order": "none", "formation_energy_with_spin_orbit_eV_per_atom": -0.663, "band_gap_with_spin_orbit_eV": 0.0, "states_at_fermi_level_with_spin_orbit_per_eV_per_atom": 0.3, "dimensions_of_bonding": 3, "is_polar": false, "nearest_neighbours_Å": {"B–B": 1.79, "Ta–B": 2.4}, "neighbours": {"Ta": "12 B (4 at 2.40 and 8 at 2.43 Å) and 8 Ta (4 at 3.12 and 4 at 3.19 Å)", "B": "3 B (1 at 1.79 and 2 at 1.83 Å) and 6 Ta (2 at 2.40 and 4 at 2.43 Å)"}, "lowest_mixture_of_other_formulas": [{"formula": "Ta5B12", "space_group": "R-3m", "share_of_atoms": 0.708, "formation_energy_eV_per_atom": -0.711, "structure_is_from": "our own calculations"}, {"formula": "Ta3B4", "space_group": "Immm", "share_of_atoms": 0.292, "formation_energy_eV_per_atom": -0.827, "structure_is_from": "the Materials Project"}], "energy_above_that_mixture_meV_per_atom": 75}, "measured": ["Measured on TaB2 (phase not stated): band gap 0 eV (metallic, no gap).", "Measured on TaB2 (P6/mmm): band gap 0 eV (metallic, no gap).", "Measured on TaB2 (hexagonal, P6/mmm): cohesive energy 7.37 eV per atom (atomization energy from thermochemical data at 298 K).", "Measured on TaB2 (AlB2 type, P6/mmm): density 12.6 g/cm³ (X-ray density).", "Measured on TaB2 (hexagonal, P6/mmm): density 12620 kg/m³.", "Measured on TaB2 (P6/mmm): density 12.54 g/cm³.", "Measured on TaB2 (hexagonal, P6/mmm): formation enthalpy -209.2 kJ/mol (298 K).", "Measured on TaB2 (P6/mmm): formation enthalpy -50.2 kcal/mol.", "Measured on TaB2 (P6/mmm): volume 8.98 Å³/atom (diffraction).", "Measured on TaB2 (P6/mmm): volume 8.93 Å³/atom (diffraction)."], "structure": {"origin_choice": 2, "cell": {"a": 3.189, "c": 10.739}, "sites": [["Ta", "4a", 0, 0.75, 0.125], ["B", "8e", 0, 0.25, 0.2917]], "relaxed_in": "r²SCAN", "before_relaxation": {"source": "a calculated one from the Alexandria database", "space_group": "I4_1/amd", "origin_choice": 2, "cell": {"a": 3.21, "c": 10.754}, "sites": [["Ta", "4a", 0, 0.75, 0.125], ["B", "8e", 0, 0.25, 0.2918]]}}, "notes_on_the_results": {"notes": ["Another structure of this formula, a measured one (COD 1510838) in space group P6/mmm, lies 11 meV per atom below the crystal. That structure has a formation energy of −0.680 eV per atom and 9.1 Å³ per atom, and is listed with 3 atoms in its primitive cell. On its own mesh of k-points, that structure's gap is zero in r²SCAN.", "No lower state came from starting with parallel spins."]}, "run_times": {"relaxation_and_ground_state": ["The learned potential PET-MAD, first guess at the structure, which DFT may not use (6 atoms): 9 s on 4 vCPUs (Intel Xeon).", "r²SCAN single point, 5 runs (6 atoms): from 3 s (147 k-points, spin-polarised) to 8 s (1,728 k-points) on 4 vCPUs (AMD EPYC), summing to 24 s.", "r²SCAN relaxation (6 atoms, 800 k-points, 6 steps): 7 s on 4 vCPUs (AMD EPYC).", "r²SCAN relaxation (6 atoms, 1,728 k-points, 5 steps): 5 s on 16 vCPUs (AMD EPYC).", "r²SCAN single point with band energies (6 atoms, 800 k-points, bands at 346 k-points): 8 s on 4 vCPUs (AMD EPYC).", "r²SCAN single point with density of states (6 atoms, 486 k-points, 3,888-point k-mesh for the density of states): 6 s on 4 vCPUs (AMD EPYC).", "r²SCAN+SOC single point with density of states (6 atoms, 486 k-points, 3,888-point k-mesh for the density of states): 9 s on 16 vCPUs (AMD EPYC).", "Together these used 7.3 vCPU-minutes."]}}